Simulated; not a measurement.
{"formula": "Y5Ru", "space_group": "C2/m", "property": "magnetic ground state among collinear orders", "method": {"name": "r²SCAN", "program": "dft", "known_error": "On metals with no moment on V to Ni or in an f shell in our tests, it told rightly whether a magnet has a net moment or is an antiferromagnet in 4 of 7, gave moments to 7 of 18 that have no magnetic order, and made weak magnets' moments several times too large. Its competing phases and elements may have used any of our builds. Put on one zero, their energies agreed within 0.13 meV per atom in nine of ten, but about one magnetic run in fifty ended in another state."}, "notes": ["The moments are spins alone, and a site's is that within a sphere whose radius is about 0.4 of its atom's shortest bond.", "A label such as Y1 counts that element's sites, in the structure's order.", "The polarisation is averaged over about 0.1 eV, and is negative since it favours the spin of the negative moments."], "caution": "Some of these results are doubtful; see the notes after them.", "structure": {"cell": {"a": 12.294, "b": 3.56, "c": 8.544, "beta": 111.81}, "sites": [["Y", "2a", 0, 0, 0], ["Y", "4i", 0.3368, 0, 0.216], ["Y", "4i", 0.3702, 0, 0.6262], ["Ru", "2c", 0, 0, 0.5]], "relaxed_in": "r²SCAN", "starting_structure": "a calculated one from the Alexandria database"}, "values": {"magnetic_order": "ferrimagnetic", "kind_of_order_is_decided_in_this_method": false, "net_moment_μB_per_formula_unit": 0.0, "site_moments_μB": {"Y1": [0.12, -0.12], "Y2": [0.08, -0.08, 0.02, -0.02], "Y3": [0.08, -0.08, 0.05, -0.05]}, "spin_polarisation_at_fermi_level_percent": -3, "list_of_orders": [{"order": "spins opposed in all of the Y1–Y2 pairs at 3.81 Å and all of the Y1–Y1 pairs at 6.39 Å", "energy_meV_per_magnetic_atom": -7.0}, {"order": "spins opposed in all of the Y1–Y1 pairs at 6.39 Å (0.5 μB on only 1/3 of the Y)", "energy_meV_per_magnetic_atom": -4.8}, {"order": "parallel spins (0.2 μB on only 1/3 of the Y)", "energy_meV_per_magnetic_atom": 0}]}, "ground_state": {"method": "r²SCAN", "program": "dft", "energy_above_hull_meV_per_atom": 78}, "notes_on_the_results": {"notes": ["By their coarse meshes of k-points, the list's energies can be several meV off.", "The magnetic order is undecided, since the lowest states are too close to rank with confidence. The values are for one of them. Spins are parallel out to 3.44 Å, and opposed in 2/3 of the Y1–Y3 pairs at 3.48 Å and in none of the Y1–Y1 pairs at 3.56 Å. DFT often gives a metal weak moments that the real one lacks, so this one's may not be real.", "This is the lowest state found from eight collinear starts. The list's distances and energies, per magnetic atom, are from rougher runs with fewer k-points, on the structure relaxed from parallel spins. With the two compared states relaxed and with the full k-points, the lowest of them no longer lies lower. The list leaves out further states, from +2.4 up. The atoms that count as magnetic here are 7/10 of the Y.", "In its magnetic order, a distortion shifts atoms by up to 0.03 Å, which is averaged out in the structure that is given."]}}